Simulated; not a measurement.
{"formula": "Rb6Cl5F", "space_group": "C2/m", "property": "orbital make-up of the electronic states", "method": {"name": "r²SCAN+rVV10, with Löwdin's projections of the states", "program": "our DFT code", "known_error": "In our tests on 61 crystals, our DFT code and VASP agreed within 0.05 eV on a centre and 1 point on a share nine times in ten, but another choice of orbitals often changes a share by 10 to 60% of itself, and typically moves a centre by 0.1 eV, or by 0.3 for an early metal's d and 0.7 for a metal's p."}, "notes": ["Our DFT code projects the states on free atoms' orbitals, made orthogonal by Löwdin's method, and our own script averages over energy, so counts and shares are approximate.", "A shell's centre is the mean energy of the middle 80% of its filled states, over all its element's atoms, and its marks are the means around their 10% and 90% points. Its count includes its share of the bonds, so a formally empty shell has one too.", "What a shell has below the lowest energy that is counted, as in the 2s bands of N, O and F, is left out, so its count can be short.", "Energies are from the valence-band top, and states are counted down to −12 eV, or −17 for Rb 4p. A shell may have gaps between its marks, so its centre is a mean and needn't be a level. Weight in a distant band can pull a mark far out, and the centre too.", "The shares of the highest filled and the lowest empty state are means over any states that are degenerate with them. Those within 0.3 eV can differ, since a flatter band nearby can outweigh that state.", "These states are calculated without spin–orbit coupling, which would split Rb 4p.", "The remaining notes are on the crystal's structure and ground state.", "The gap of a halide in r²SCAN+rVV10 is typically 25 to 35% too narrow, by our tests."], "caution": "Some of these results are doubtful; see the notes after them.", "structure": {"cell": {"a": 7.84, "b": 13.568, "c": 7.819, "beta": 109.66}, "sites": [["Rb", "4i", 0.2733, 0, 0.7353], ["Rb", "8j", 0.2323, 0.3457, 0.7351], ["Cl", "2a", 0, 0, 0], ["Cl", "4g", 0, 0.3263, 0], ["Cl", "4h", 0, 0.1654, 0.5], ["F", "2d", 0, 0.5, 0.5]], "relaxed_in": "r²SCAN+rVV10", "starting_structure": "a calculated one from the Alexandria database"}, "values": {"filled_shells": {"Rb 4p": {"electrons_per_atom": 6.0, "centre_eV": -8.2, "lower_mark_eV": -8.4, "upper_mark_eV": -8.1}, "Cl 3p": {"electrons_per_atom": 5.8, "centre_eV": -0.37, "lower_mark_eV": -0.7, "upper_mark_eV": -0.1}, "F 2p": {"electrons_per_atom": 5.8, "centre_eV": -0.77, "lower_mark_eV": -0.9, "upper_mark_eV": -0.6}}, "shares_within_0.3_eV_of_the_valence_band_top_percent": {"Cl 3p": 97, "F 2p": 1, "the rest": 3}, "shares_within_0.3_eV_of_the_conduction_band_bottom_percent": {"Cl 3p": 1, "the rest": 98}, "shares_of_the_highest_filled_state_percent": {"Cl 3p": 98, "the rest": 2}, "shares_of_the_lowest_empty_state_percent": {"the rest": 100}}, "ground_state": {"method": "r²SCAN+rVV10", "program": "our DFT code", "energy_above_hull_meV_per_atom": 30, "magnetic_order": "none"}, "notes_on_the_results": {"notes": ["The highest energy at which Rb 4p holds most of the states is −8.04 eV, and the next band begins 7.00 eV above that.", "The rest of the states lies in shells that aren't named, such as most elements' outer s, or in no orbital, as between the atoms. At the conduction-band bottom it is so large that the named shells are a poor description. Most metals' empty p shells aren't projected on, so their neighbours' counts and shares take in part of that weight."]}, "run_times": {"this_property": ["Our DFT code, r²SCAN+rVV10 single point with density of states (12 atoms, 4×4×4 k-mesh, 648-point k-mesh for the density of states): 24 s on 16 vCPUs (AMD EPYC)."]}}